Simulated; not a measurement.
{"formula": "Ga2O3", "space_group": "C2/m", "property": "the elastic constants, and the bulk, shear and Young's moduli", "method": {"name": "small strains, starting from the crystal as relaxed in RPBE", "program": "our DFT code", "run_in": "RPBE", "as_run": ["Our DFT code strained the relaxed crystal, in RPBE."], "in_general": "The cell is strained slightly along each independent direction, its atoms are relaxed, and the elastic constants are read from the stresses, in the ground state's own method and magnetic order. The moduli are Hill's means for a dense polycrystal at 0 K. They say how a perfect crystal gives at first, and nothing of when it yields or breaks. Our DFT code, VASP or ABINIT gives the forces and stresses, and our own scripts fit the constants to them. Outside our DFT code they also relax the atoms, and they correct VASP's stress for its cutoff."}, "notes": ["Our DFT code strained the relaxed crystal, in RPBE."], "values": {"bulk_modulus_in_GPa": 145, "shear_modulus_in_GPa": 65, "Young's_modulus_in_GPa": 169}, "structure": {"cell": {"a": 12.599, "b": 3.108, "c": 5.928, "beta": 103.68}, "sites": [["Ga", "4i", 0.0895, 0, 0.2947], ["Ga", "4i", 0.3417, 0, 0.1857], ["O", "4i", 0.1623, 0, 0.6092], ["O", "4i", 0.174, 0, 0.0655], ["O", "4i", 0.4958, 0, 0.757]], "relaxed_in": "RPBE", "starting_structure": "a measured one from the Crystallography Open Database"}, "notes_on_the_results": {"notes": ["Elastic constants in GPa (atoms relaxed under strains of about 1%, x along a and y in the plane of a and b): C₁₁ = 195, C₁₂ = 105, C₁₃ = 104, C₂₂ = 294, C₂₃ = 56.4, C₃₃ = 293, C₄₄ = 35.9, C₅₅ = 64.5, C₆₆ = 86.7, C₁₅ = −15.9, C₂₅ = 12.7, C₃₅ = 6.7, C₄₆ = 13.3.", "A polycrystal, by Hill's mean: bulk modulus 145 GPa, shear modulus 64.7 GPa, Young's modulus 169 GPa, Poisson's ratio 0.31."]}, "run_times": {"this_calculation": ["Our DFT code, RPBE relaxation in a fixed cell for the elastic constants, 5 runs (10 atoms, 160 k-points): from 7 s (1 step) to 72 s (6 steps) on 4 vCPUs (Intel Xeon), summing to 3.0 min.", "Our DFT code, RPBE relaxation in a fixed cell for the elastic constants, 4 runs (10 atoms, 160 k-points): from 9 s (5 steps) to 15 s (6 steps) on 16 vCPUs, summing to 48 s.", "Together these used 25 vCPU-minutes."]}}